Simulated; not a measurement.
{"formula": "YPtAgAu", "space_group": "F-43m", "property": "optical response and colour of a metal", "method": {"name": "r²SCAN", "program": "dft", "known_error": "In our tests on 21 metals, its reflectance near 633 nm missed the measured one by 4 percentage points in the median, but by 19 to 28 in copper, TiN and AuAl₂, and in an earlier test by 38 in VN."}, "notes": ["The spectrum is that of independent particles, without local fields or spin–orbit coupling. The free electrons' damping isn't calculated, but taken as 0.1 eV. The transitions between bands are smeared by 0.1 eV, and their lifetimes, which would smooth peaks and dips, are left out.", "A reflectance is a flat surface's at normal incidence, and the colour is that of its mirror reflection in daylight. They and ε are means over polarisations. The film is free-standing and has that mean ε, and the sunlight is AM1.5G. The sphere is far smaller than the wavelength, and a value for a range is a mean over photon energy.", "r²SCAN puts the filled d bands of Ag and Au too high, so any transitions from them begin too low, in a true metal by some tenths of an eV.", "The lowest plasmon is taken as the first energy at which ε₁ rises through zero with an ε₂ under 2, or under 5 if that zero is sharp. The strongest peak of energy loss can lie far higher. Over 8 eV ε₁ often grazes zero, so the plasmon can be many eV wide, and another zero could have counted. Its energy hasn't been tested against measurement."], "structure": {"cell": {"a": 6.777}, "sites": [["Y", "4a", 0, 0, 0], ["Pt", "4c", 0.25, 0.25, 0.25], ["Ag", "4b", 0.5, 0.5, 0.5], ["Au", "4d", 0.75, 0.75, 0.75]], "relaxed_in": "r²SCAN", "starting_structure": "a calculated one from the Alexandria database"}, "values": {"unscreened_plasma_energy_of_free_electrons_eV": 5.89, "lowest_plasmon_eV": 11.65, "interband_onset_eV": 0.31, "reflectance_percent": {"450 nm": 43, "550 nm": 48, "633 nm": 75, "650 nm": 78}, "permittivity_at_633_nm": {"ε1": -10, "ε2": 6.0}, "interband_ε2": {"0.5 eV": 25, "0.75 eV": 101, "1 eV": 62, "1.25 eV": 26, "1.5 eV": 13, "2 eV": 5.4, "3 eV": 9.0, "5 eV": 6.5}, "plasmonic_quality_−ε1/ε2_at_633_nm": 1.7, "colour_CIELAB": {"L*": 79, "a*": 14, "b*": 11, "C*": 18}, "sunlight_absorbed_by_an_opaque_piece_percent": 30, "daylight_through_a_10_nm_film_percent": 48, "absorption_of_a_small_sphere_in_water_um2_per_um3": {"400 to 700 nm": 28, "700 to 1350 nm": 2.5}, "mean_interband_ε2_from_800_to_2500_nm": 52}, "ground_state": {"method": "r²SCAN", "program": "dft", "energy_above_hull_meV_per_atom": 114, "magnetic_order": "none"}, "notes_on_the_results": {"notes": ["The mean ε₁ first rises through zero at 0.59 eV, but with an ε₂ of 78 that is too damped to count as a plasmon. The lowest zero that is sharp, or has little loss, is the plasmon at 11.65 eV.", "Up to 8 eV, the mean ε₂ of the transitions between bands has local peaks of 102 at 0.8 eV, 9.3 at 2.9 eV and 8.2 at 5.5 eV. It first reaches 1 at 0.31 eV. A clear window, in which it stays under 1 just above the plasmon, is looked for only where the plasmon lies under 5 eV.", "Between 0.5 and 5 eV, a small sphere of it in water absorbs with its most prominent peak at 2.19 eV, where its cross-section for each volume is 37 μm² per μm³ and ε is −4.2 + 6.3i. By 5 eV that cross-section has risen further, to 54. The sphere's plasmon needs ε₁ near −3.5 and a small ε₂."]}, "run_times": {"this_property": ["r²SCAN single point with independent-particle optics (4 atoms, 9×9×9 k-mesh, 69 bands, k·p interpolation between the k-points): 16 s on 4 vCPUs (AMD EPYC)."]}}